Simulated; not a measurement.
{"formula": "Na3AlB4O9", "space_group": "P2_1/m", "property": "refractive index and optical absorption", "method": {"name": "r²SCAN by independent particles, moved to HSE06's gap, without excitons, local fields, phonons or spin–orbit coupling", "program": "dft", "known_error": "In our tests on 54 crystals with direct gaps over 1.2 eV, it missed the refractive index measured below the gap by 3% on average, while Abbe numbers were about a quarter too high, and absorption near the edge was often only half the measured."}, "notes": ["The onsets share the error of HSE06's gap. In our tests on 19 crystals other than halides to which it gave over 6 eV, HSE06 missed the measured gap, mostly an edge of absorption, by 0.65 eV on average, and was usually too narrow.", "The remaining notes are on the crystal's structure and ground state.", "The gap in r²SCAN is typically 20 to 30% too narrow, by our tests."], "structure": {"cell": {"a": 6.155, "b": 8.658, "c": 6.793, "beta": 99.34}, "sites": [["Na", "2e", 0.0726, 0.25, 0.007], ["Na", "4f", 0.2527, 0.5338, 0.3182], ["Al", "2e", 0.2857, 0.25, 0.6397], ["B", "2e", 0.4863, 0.25, 0.291], ["B", "2e", 0.6155, 0.25, 0.9766], ["B", "4f", 0.2532, 0.5431, 0.7775], ["O", "2e", 0.289, 0.25, 0.3824], ["O", "2e", 0.4294, 0.25, 0.0772], ["O", "2e", 0.5588, 0.25, 0.7643], ["O", "4f", 0.1393, 0.0909, 0.7202], ["O", "4f", 0.2384, 0.6097, 0.9583], ["O", "4f", 0.378, 0.6079, 0.6481]], "relaxed_in": "r²SCAN", "starting_structure": "a guess, made by putting other elements into another crystal's structure, and relaxing or resizing it with learned potentials"}, "values": {"refractive_index_at_long_wavelengths": 1.54, "electronic_permittivity": 2.37, "refractive_index_at_589_nm": 1.55, "refractive_index_at_589_nm_by_polarisation": {"at 34° from a": 1.53, "along b": 1.55, "at 25° from c": 1.57}, "birefringence_at_long_wavelengths": 0.041, "birefringence_at_589_nm": 0.042, "abbe_number": 80, "onset_of_direct_absorption_at_1_per_μm_eV": 7.42, "onset_above_band_gap_eV": 0.66, "onset_of_direct_absorption_at_10_per_μm_eV": 8.38, "direct_absorption_at_589_nm_per_μm": 0, "efficiency_of_an_ideal_solar_cell_0.5_μm_thick_by_direct_absorption_percent": 0.0}, "ground_state": {"method": "r²SCAN", "program": "dft", "energy_above_hull_meV_per_atom": 0, "magnetic_order": "none"}, "notes_on_the_results": {"notes": ["Every transition is moved up by 1.15 eV, which makes the least direct gap 6.77 eV, as in HSE06. That is also its band gap.", "The transition across r²SCAN's least direct gap, at Γ, is weak: its Kane energy 2|p|²/m is 0.32 eV, as a mean over polarisations. The first transition at that point whose mean Kane energy is 1 eV or more lies 1.20 eV higher.", "Direct absorption that is under 1 per μm, but can still matter in a thick piece, begins at the least direct gap of 6.77 eV.", "Some polarisation reaches 1 per μm at 6.87 eV, and at 7.89 eV all of them do, a spread of 1.02 eV. The first polarisation lies along b and the last along a, 90° apart.", "Up to 14 eV, the mean ε₂, smoothed by 0.1 eV, has peaks of 2.0 at 10.2 eV and 2.2 at 10.9 eV."]}, "run_times": {"this_property": ["HSE06 single point with band energies (34 atoms, 20 k-points, bands at 6 k-points): 32 s on 16 vCPUs (Intel Xeon).", "r²SCAN single point with independent-particle optics (34 atoms, 48 k-points, 12-point k-mesh for the optics, 187 bands, k·p interpolation between the k-points): 19 s on 16 vCPUs (AMD EPYC).", "r²SCAN single point with independent-particle optics (34 atoms, 48 k-points, 1 k-point for the optics, 61 empty bands): 15 s on 16 vCPUs (Intel Xeon).", "Together these used 18 vCPU-minutes."]}}